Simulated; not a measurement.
{"formula": "Co20Al3B6", "space_group": "Fm-3m", "property": "vacancy", "of": {"defect": "Al vacancy", "site": ["Al", "4a", 0, 0, 0], "charge": 0}, "method": {"name": "r²SCAN supercell, relaxed in a fixed cell", "program": "dft", "known_error": "In 25 pure metals the vacancy's energy was 0.3 eV from the measured one on average and up to 1.1 eV off; no alloy or metallic compound was checked, and of magnetic compounds only two oxides, whose O vacancies were 0.3 and 0.9 eV too high."}, "notes": ["It is in a ferromagnetic supercell of 116 atoms that repeats every 10.4 Å.", "In the compound the chemical potential of Al is at most its element's, and wherever it is lower, the vacancy costs less by as much.", "An element's sites are numbered in the order in which the structure lists them.", "The remaining notes are on the crystal's structure and ground state.", "r²SCAN puts the magnetic metals Cr, Fe and Co too low in energy beside many of their compounds, so one that has been made can seem unstable, most of all where that element is among its competing phases.", "r²SCAN can give a metal moments that are too large, or that the real one lacks, and can choose the wrong order."], "structure": {"cell": {"a": 10.398}, "sites": [["Co", "32f", 0.3824, 0.3824, 0.3824], ["Co", "48h", 0, 0.1719, 0.1719], ["Al", "4a", 0, 0, 0], ["Al", "8c", 0.25, 0.25, 0.25], ["B", "24e", 0.2757, 0, 0]], "relaxed_in": "r²SCAN", "starting_structure": "a calculated one from the Materials Project"}, "values": {"formation_energy_with_its_atom_put_in_its_element_eV": 1.73, "the_same_with_no_atom_moved_eV": 2.13, "element_as": "fcc Al (space group Fm-3m)", "change_of_net_moment_muB": 3.0}, "ground_state": {"method": "r²SCAN", "program": "dft", "energy_above_hull_meV_per_atom": 34, "magnetic_order": "ferromagnetic"}, "notes_on_the_results": {"notes": ["Of the sites that DFT relaxed, the cheapest is Al1.", "Relaxing moves the nearest atoms: 12 Co by 0.06 Å inwards on average; 6 B by 0.06 Å outwards on average.", "A learned potential (PET-OMat) gave DFT its first guesses, and found no other low minimum by pushing the atoms around this vacancy. Also relaxed: Al2, 0.69 eV higher (its largest move is Co's 0.23 Å). That comparison is only on the relaxation's coarser k-points."]}, "run_times": {"this_property": ["Choice of a supercell: 2 s on 16 vCPUs (AMD EPYC).", "The learned potential PET-OMat, relaxations of a supercell with a vacancy (115 atoms, 2 defect positions): 36 s on 16 vCPUs (Intel Xeon).", "r²SCAN relaxation in a fixed cell, 3 runs (3×3×3 k-mesh, spin-polarised): from 2.1 min (116 atoms, 4 steps) to 5.1 min (115 atoms, 5 steps) on 16 vCPUs (AMD EPYC), summing to 11 min.", "r²SCAN single point, 4 runs (spin-polarised): from 34 s (29 atoms, 8×8×8 k-mesh) to 5.2 min (115 atoms, 128 k-points) on 16 vCPUs (AMD EPYC), summing to 11 min.", "r²SCAN single point (29 atoms, 108 k-points, spin-polarised): 47 s on 4 vCPUs (Intel Xeon).", "Together these used 5.9 vCPU-hours.", "Its runs, timed or not, include those on the perfect crystal, but not any shared ones behind its element's energy."]}}